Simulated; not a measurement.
{"formula": "Cs2MgZnAs2", "space_group": "Ibam", "property": "Bader charges", "method": {"name": "r²SCAN+rVV10, with Bader's analysis of the density", "program": "our DFT code", "known_error": "In our tests on over 100 crystals, our DFT code's and VASP's mean charges of an element differed by 0.01 e in the median, and by about 0.3 e at most, in perchlorates, where our DFT code's match a calculation with all the electrons."}, "notes": ["A Bader charge is not an oxidation state: in a salt it's usually smaller, and in an alloy it also counts how the atoms share the space.", "Our own script averages the atoms' charges, and gives any maximum of the density on a bond between two like atoms of a non-metal or metalloid to those atoms."], "caution": "The crystal's structure or ground state is in some doubt; see the notes after the results.", "structure": {"cell": {"a": 6.332, "b": 17.154, "c": 6.372}, "sites": [["Cs", "8j", 0.2462, 0.3227, 0], ["Mg", "4a", 0, 0, 0.25], ["Zn", "4b", 0.5, 0, 0.25], ["As", "8j", 0.2393, 0.5828, 0]], "relaxed_in": "r²SCAN+rVV10", "starting_structure": "a calculated one from the Alexandria database"}, "values": {"mean_charges_e": {"Cs": 0.68, "Mg": 1.58, "Zn": 0.49, "As": -1.71}, "mean_basin_volumes_Å3": {"Cs": 37.0, "Mg": 6.9, "Zn": 15.9, "As": 38.1}}, "ground_state": {"method": "r²SCAN+rVV10", "program": "our DFT code", "energy_above_hull_meV_per_atom": 14, "magnetic_order": "none"}, "notes_on_the_results": {"notes": ["The remaining notes are on the crystal's structure and ground state.", "The crystal's strongest bonds, judged by their lengths, formed layers before its relaxation, and now form a three-dimensional network.", "At its size, the gap in r²SCAN+rVV10 is typically 20 to 40% too narrow, by our tests, and can be under half the real one."]}, "run_times": {"this_property": ["Our DFT code, r²SCAN+rVV10 single point with Bader charges (12 atoms, 120 k-points): 56 s on 4 vCPUs (Intel Xeon)."]}}